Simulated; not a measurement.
{"formula": "KAsF6", "space_group": "R-3", "property": "orbital make-up of the electronic states", "method": {"name": "r²SCAN, with Löwdin's projections of the states", "program": "our DFT code", "known_error": "In our tests on 61 crystals, our DFT code and VASP agreed within 0.05 eV on a centre and 1 point on a share nine times in ten, but another choice of orbitals often changes a share by 10 to 60% of itself, and typically moves a centre by 0.1 eV, or by 0.3 for an early metal's d and 0.7 for a metal's p."}, "notes": ["Our DFT code projects the states on free atoms' orbitals, made orthogonal by Löwdin's method, and our own script averages over energy, so counts and shares are approximate.", "A shell's centre is the mean energy of the middle 80% of its filled states, over all its element's atoms, and its marks are the means around their 10% and 90% points. Its count includes its share of the bonds, so a formally empty shell has one too.", "What a shell has below the lowest energy that is counted, as in the 2s bands of N, O and F, is left out, so its count can be short.", "Energies are from the valence-band top, and states are counted down to −12 eV, or −17 for K 3p and As 4s. A shell may have gaps between its marks, so its centre is a mean and needn't be a level. Weight in a distant band can pull a mark far out, and the centre too.", "The shares of the highest filled and the lowest empty state are means over any states that are degenerate with them. Those within 0.3 eV can differ, since a flatter band nearby can outweigh that state.", "The rest of the states lies in shells that aren't named, such as most elements' outer s, or in no orbital, as between the atoms. Most metals' empty p shells aren't projected on, so their neighbours' counts and shares take in part of that weight.", "The remaining notes are on the crystal's structure and ground state.", "The gap of a halide in r²SCAN is typically 25 to 35% too narrow, by our tests."], "values": {"filled_shells": {"K 3p": {"electrons_per_atom": 6.0, "centre_eV": -8.76, "lower_mark_eV": -8.8, "upper_mark_eV": -8.6}, "As 4s": {"electrons_per_atom": 0.6, "centre_eV": -8.24, "lower_mark_eV": -8.8, "upper_mark_eV": -8.1}, "As 4p": {"electrons_per_atom": 0.9, "centre_eV": -4.5, "lower_mark_eV": -4.6, "upper_mark_eV": -4.1}, "F 2p": {"electrons_per_atom": 5.6, "centre_eV": -1.67, "lower_mark_eV": -4.7, "upper_mark_eV": -0.2}}, "shares_within_0.3_eV_of_the_valence_band_top_percent": {"F 2p": 100}, "shares_within_0.3_eV_of_the_conduction_band_bottom_percent": {"As 4s": 35, "F 2p": 33, "the rest": 32}, "shares_of_the_highest_filled_state_percent": {"F 2p": 100}, "shares_of_the_lowest_empty_state_percent": {"As 4s": 32, "F 2p": 30, "the rest": 38}}, "structure": {"cell": {"a": 7.303, "c": 7.17}, "sites": [["K", "3a", 0, 0, 0], ["As", "3b", 0, 0, 0.5], ["F", "18f", 0.0682, 0.2181, 0.6421]], "relaxed_in": "r²SCAN", "starting_structure": "a measured one from the Crystallography Open Database"}, "ground_state": {"method": "r²SCAN", "program": "our DFT code", "energy_above_hull_meV_per_atom": 0, "magnetic_order": "none"}, "notes_on_the_results": {"notes": ["The highest energy at which K 3p holds most of the states is −8.70 eV, and the next band begins 0.25 eV above that."]}, "run_times": {"this_property": ["Our DFT code, r²SCAN single point with density of states (8 atoms, 6×6×6 k-mesh, 12×12×12 k-mesh for the density of states): 8 s on 16 vCPUs (AMD EPYC)."]}}